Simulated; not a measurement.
{"material": "Sn on InP(110)", "family": "semiconductors under one contact", "design": {"semiconductor": "InP", "face": "(110)", "contact": "Sn"}, "name": "Sn on InP(110)", "semiconductor": "InP", "semiconductor_face": "(110)", "contact": "Sn", "contact_structure": "white tin", "contact_space_group": "I4_1/amd", "spin": "none, so any magnetic order is left out", "terminating_element": null, "segregated_element": null, "method": "Periodic cells of alternating semiconductor and contact, each with two interfaces and its own orientation of the contact, which takes the strain. The learned potential PET-MAD chose each cell's endings and arrangement. Our DFT code then relaxed all but the semiconductor's middle in r²SCAN (PAW, 480 eV). A barrier joins r²SCAN's Fermi level to the bulk's HSE06 band edges through the electrostatic potential in that middle, with spin–orbit coupling in the valence edge. It and the interface energy are means of the cell's two interfaces. The interface energy is against the bulk semiconductor and the strained contact, whose strain energy is the learned potential's, at the chemical potentials given, which are in the middle of any range that is left free, and against the pure element for any added atoms. That with no reservoir has each cell at the potentials that favour it least, of those that the two crystals allow. A relaxation has settled once its forces are under 0.12 eV/Å and the next step promises under 0.03 eV, or once they are under 0.35 eV/Å and two steps have gained under 0.03 eV.", "check_against_measurements": {"summary": "The calculated electron barriers were compared with 84 published values, for cleanly laid metals and a few silicides on 16 semiconductors, and their difference between two semiconductors under one contact was 0.42 eV off (root mean square), or 0.38 eV without two partly finished cases. Diamond, SiC, GaN and ZnO were then set aside, as their barriers had been 0.6 to 1.2 eV off in separate checks of changing the contact, and on the other eleven it was 0.30 eV off, against 0.58 eV for predicting none, with barriers that were 0.16 eV too low on average, and nearly 0.4 eV on ZnS, ZnTe and CdTe. The difference between two contacts on one III–V crystal was worse than predicting none, and so was that between two nitrides or other such compounds on Si or Ge. On Ge, counting a later comparison, six of the seven contacts that were calculated under 0.35 eV measure 0.49 to 0.60. The ordered alloys, InAs, GaSb, AlSb, AlP, BP, BAs, BeTe, CdSe, the polar faces of CdS, compound contacts on any of these but Si and Ge, hole barriers, interface energies and the effect of changing the face are unchecked.", "properties": {"electron barrier": {"bar": "missed, with an error in a change of 0.42 eV, against a bar of 0.40 and 1.50 for predicting no change, once two partly finished cases are counted", "least_change_taken_as_resolved": "0.45 eV"}}, "failed": {"a barrier's change between two contacts on one III–V crystal": "an error in a change of 0.22 eV, against a bar of 0.40 and 0.17 for predicting no change", "a barrier's change between two nitrides or other such compounds on Si or Ge": "an error in a change of 0.36 eV, against a bar of 0.40 and 0.26 for predicting no change"}}, "notes": ["every interface is clean and at 0 K; the search lets the outer 3 to 4 Å of each crystal mix, which for a reactive metal can take up most or all of the contact, as that may be only 11 Å thick", "the search is short and can miss the lowest arrangement, and the barriers have no image lowering or band bending", "the k-mesh is shifted to leave out the zone's centre, so states at a band's very edge aren't sampled; a negative barrier means that the Fermi level lies in the band, and its size is rough", "VASP supplied the band edges' small steps from the k-mesh to the true extrema, and the spin–orbit shift"], "caution": "Some of these results are doubtful; see the notes after them.", "electron_barrier_eV": 0.32, "hole_barrier_eV": 1.01, "hse06_band_gap_eV": 1.34, "interface_energy_J_per_m2": 0.44, "interface_energy_with_no_reservoir_J_per_m2": 0.51, "values_are": "means over the cells", "cells_without_a_result": 0, "barrier_standard_error_eV": 0.07, "barrier_standard_error_is": "from the 0.14 eV by which such a contact's cells usually scatter", "chemical_potentials_against_the_elements_eV": {"In": -0.38, "P": -0.38, "Sn": 0.0}, "cells": [{"contact_face": "(100)", "contact_strains_percent": [0.3, -1.7], "area_angstrom2": 73.9, "formula": "In36P37Sn38", "electron_barrier_eV": 0.4, "hole_barrier_eV": 0.93, "interface_energy_J_per_m2": 0.45, "rough_electron_barriers_at_the_semiconductors_upper_and_lower_faces_from_the_field_in_its_middle_eV": [0.3, 0.5], "k_mesh": [4, 2, 1], "largest_force_eV_per_angstrom": 0.064, "relaxation_settled": true, "thickest_mixed_layer_angstrom": 0.0, "contact_atoms": 38, "contact_atoms_over_3.6_angstrom_from_the_semiconductors": 26, "structure_from_the_learned_potential": {"lattice_angstrom": [[0.0, 5.904, 0.0], [-12.523, 0.0, 0.0], [1.855, -1.963, 40.789]], "species": ["Sn", "Sn", "Sn", "Sn", "Sn", "Sn", "Sn", "Sn", "Sn", "Sn", "Sn", "Sn", "Sn", "Sn", "Sn", "Sn", "In", "In", "P", "P", "In", "P", "In", "P", "In", "In", "P", "P", "P", "P", "P", "In", "In", "In", "In", "In", "In", "P", "P", "P", "In", "In", "In", "P", "P", "P", "In", "In", "In", "P", "P", "P", "In", "In", "In", "P", "P", "P", "In", "In", "In", "P", "P", "P", "In", "In", "In", "P", "P", "P", "In", "In", "P", "P", "In", "P", "P", "In", "P", "In", "In", "P", "P", "In", "P", "In", "P", "In", "P", "Sn", "Sn", "Sn", "Sn", "Sn", "Sn", "Sn", "Sn", "Sn", "Sn", "Sn", "Sn", "Sn", "Sn", "Sn", "Sn", "Sn", "Sn", "Sn", "Sn", "Sn", "Sn"], "cartesian_positions_angstrom": [[-0.049, 1.142, -17.626], [-8.283, 3.83, -18.281], [-2.04, 3.682, -17.74], [-11.261, 3.864, -17.746], [-5.259, 3.949, -18.044], [-4.061, 1.214, -17.612], [-8.324, 0.889, -17.441], [-2.031, 5.869, -15.561], [-10.48, 0.068, -15.572], [-6.124, 0.08, -15.629], [-8.31, 4.451, -14.043], [0.01, 4.436, -13.89], [-4.141, 4.449, -13.92], [-2.07, 2.411, -13.86], [-10.418, 2.465, -13.84], [-6.219, 2.447, -13.867], [-8.329, 5.827, -11.55], [0.016, 5.87, -11.461], [-10.408, 1.455, -11.473], [-2.073, 1.468, -11.457], [-4.162, 5.867, -11.475], [-6.253, 1.464, -11.486], [-10.414, 2.97, -9.405], [-8.335, 4.441, -9.394], [-6.26, 2.968, -9.41], [-2.078, 2.981, -9.392], [0.019, 4.428, -9.358], [-4.17, 4.43, -9.367], [-10.426, 1.482, -7.316], [-2.082, 1.479, -7.313], [-6.258, 1.482, -7.318], [-8.343, 5.908, -7.3], [-12.514, 5.917, -7.288], [-4.173, 5.914, -7.29], [-10.436, 2.952, -5.218], [-6.262, 2.952, -5.218], [-2.087, 2.952, -5.218], [0.0, 4.428, -5.218], [-8.349, 4.428, -5.218], [-4.174, 4.428, -5.218], [-8.349, 0.0, -3.131], [-4.174, 0.0, -3.131], [0.0, 0.0, -3.131], [-10.436, 1.476, -3.131], [-6.262, 1.476, -3.131], [-2.087, 1.476, -3.131], [-6.262, 2.952, -1.044], [-2.087, 2.952, -1.044], [-10.436, 2.952, -1.044], [-8.349, 4.428, -1.044], [-4.174, 4.428, -1.044], [0.0, 4.428, -1.044], [-4.174, 0.0, 1.044], [0.0, 0.0, 1.044], [-8.349, 0.0, 1.044], [-6.262, 1.476, 1.044], [-2.087, 1.476, 1.044], [-10.436, 1.476, 1.044], [-2.087, 2.952, 3.131], [-10.436, 2.952, 3.131], [-6.262, 2.952, 3.131], [-4.174, 4.428, 3.131], [0.0, 4.428, 3.131], [-8.349, 4.428, 3.131], [0.0, 0.0, 5.218], [-8.349, 0.0, 5.218], [-4.174, 0.0, 5.218], [-2.087, 1.476, 5.218], [-10.436, 1.476, 5.218], [-6.262, 1.476, 5.218], [-2.106, 2.975, 7.265], [-10.425, 2.955, 7.3], [0.002, 4.411, 7.29], [-4.204, 4.419, 7.308], [-6.283, 2.932, 7.321], [-8.345, 4.44, 7.334], [-2.112, 1.436, 9.298], [-12.517, 0.022, 9.336], [-10.44, 1.493, 9.403], [-4.213, 5.901, 9.383], [-8.361, 0.02, 9.428], [-6.273, 1.501, 9.465], [-0.016, 4.398, 11.38], [-2.065, 2.878, 11.368], [-8.401, 4.428, 11.516], [-10.474, 2.868, 11.572], [-4.137, 4.398, 11.471], [-6.292, 2.957, 11.606], [-2.004, 1.32, 13.433], [-4.153, 5.8, 13.615], [-0.139, 5.456, 13.708], [-8.436, 5.591, 13.808], [-10.581, 1.539, 14.085], [-6.35, 1.606, 14.115], [-1.281, 3.11, 15.239], [-8.921, 3.517, 15.805], [-3.811, 4.302, 16.064], [-5.018, 1.657, 16.818], [-12.064, 1.668, 17.145], [-6.584, 4.778, 17.305], [-10.94, 4.747, 17.66], [-8.705, 1.154, 17.626], [-2.325, 0.343, 17.724], [-3.455, 5.306, 20.404], [-6.468, 5.188, 20.332], [-9.494, 5.181, 20.352], [-12.756, 5.198, 20.766], [-0.25, 2.278, 20.1], [-3.295, 2.414, 19.778], [-6.44, 2.265, 19.44], [-9.795, 2.282, 20.144]]}, "structure_relaxed_in_r2scan": {"lattice_angstrom": [[0.0, 5.904, 0.0], [-12.523, 0.0, 0.0], [1.899, -1.942, 40.683]], "species": ["Sn", "Sn", "Sn", "Sn", "Sn", "Sn", "Sn", "Sn", "Sn", "Sn", "Sn", "Sn", "Sn", "Sn", "Sn", "Sn", "In", "In", "P", "P", "In", "P", "In", "P", "In", "In", "P", "P", "P", "P", "P", "In", "In", "In", "In", "In", "In", "P", "P", "P", "In", "In", "In", "P", "P", "P", "In", "In", "In", "P", "P", "P", "In", "In", "In", "P", "P", "P", "In", "In", "In", "P", "P", "P", "In", "In", "In", "P", "P", "P", "In", "In", "P", "P", "In", "P", "P", "In", "P", "In", "In", "P", "P", "In", "P", "In", "P", "In", "P", "Sn", "Sn", "Sn", "Sn", "Sn", "Sn", "Sn", "Sn", "Sn", "Sn", "Sn", "Sn", "Sn", "Sn", "Sn", "Sn", "Sn", "Sn", "Sn", "Sn", "Sn", "Sn"], "cartesian_positions_angstrom": [[-0.076, 1.046, -17.592], [-8.254, 4.029, -18.366], [-1.973, 3.601, -17.631], [-11.126, 3.69, -17.61], [-5.298, 3.847, -18.076], [-3.956, 1.161, -17.558], [-8.379, 1.058, -17.478], [-1.992, 5.93, -15.451], [-10.476, 0.033, -15.551], [-6.184, 0.09, -15.624], [-8.313, 4.486, -14.071], [0.02, 4.462, -13.895], [-4.163, 4.476, -13.996], [-2.066, 2.466, -13.771], [-10.422, 2.478, -13.858], [-6.235, 2.461, -13.879], [-8.339, 5.828, -11.561], [0.008, 5.861, -11.45], [-10.422, 1.455, -11.483], [-2.096, 1.436, -11.418], [-4.185, 5.836, -11.505], [-6.26, 1.462, -11.499], [-10.418, 2.962, -9.413], [-8.341, 4.439, -9.406], [-6.266, 2.96, -9.419], [-2.09, 2.976, -9.382], [0.01, 4.416, -9.355], [-4.182, 4.426, -9.378], [-10.428, 1.483, -7.316], [-2.087, 1.477, -7.305], [-6.264, 1.484, -7.32], [-8.345, 5.905, -7.312], [-12.516, 5.917, -7.295], [-4.179, 5.913, -7.302], [-10.436, 2.952, -5.218], [-6.262, 2.952, -5.218], [-2.087, 2.952, -5.218], [0.0, 4.428, -5.218], [-8.349, 4.428, -5.218], [-4.174, 4.428, -5.218], [-8.349, 0.0, -3.131], [-4.174, 0.0, -3.131], [0.0, 0.0, -3.131], [-10.436, 1.476, -3.131], [-6.262, 1.476, -3.131], [-2.087, 1.476, -3.131], [-6.262, 2.952, -1.044], [-2.087, 2.952, -1.044], [-10.436, 2.952, -1.044], [-8.349, 4.428, -1.044], [-4.174, 4.428, -1.044], [0.0, 4.428, -1.044], [-4.174, 0.0, 1.044], [0.0, 0.0, 1.044], [-8.349, 0.0, 1.044], [-6.262, 1.476, 1.044], [-2.087, 1.476, 1.044], [-10.436, 1.476, 1.044], [-2.087, 2.952, 3.131], [-10.436, 2.952, 3.131], [-6.262, 2.952, 3.131], [-4.174, 4.428, 3.131], [0.0, 4.428, 3.131], [-8.349, 4.428, 3.131], [0.0, 0.0, 5.218], [-8.349, 0.0, 5.218], [-4.174, 0.0, 5.218], [-2.087, 1.476, 5.218], [-10.436, 1.476, 5.218], [-6.262, 1.476, 5.218], [-2.099, 2.969, 7.28], [-10.424, 2.955, 7.308], [0.004, 4.417, 7.293], [-4.194, 4.426, 7.317], [-6.268, 2.93, 7.33], [-8.339, 4.436, 7.327], [-2.103, 1.437, 9.316], [-12.514, 0.009, 9.359], [-10.438, 1.48, 9.396], [-4.195, 5.885, 9.419], [-8.353, 0.015, 9.421], [-6.258, 1.488, 9.462], [0.002, 4.383, 11.405], [-2.058, 2.871, 11.394], [-8.395, 4.401, 11.483], [-10.462, 2.84, 11.568], [-4.127, 4.403, 11.527], [-6.272, 2.962, 11.584], [-2.003, 1.324, 13.464], [-4.161, 5.807, 13.695], [-0.149, 5.444, 13.733], [-8.426, 5.559, 13.768], [-10.556, 1.522, 14.104], [-6.406, 1.633, 14.098], [-1.206, 3.045, 15.248], [-8.885, 3.447, 15.712], [-3.717, 4.235, 16.116], [-5.151, 1.708, 16.777], [-12.215, 1.464, 17.263], [-6.54, 4.794, 17.246], [-10.857, 4.527, 17.654], [-8.916, 1.049, 17.615], [-2.528, 0.454, 17.741], [-3.413, 5.48, 20.435], [-6.42, 5.272, 20.244], [-9.466, 5.282, 20.275], [-12.681, 5.268, 20.732], [-0.238, 2.374, 20.109], [-3.317, 2.637, 19.761], [-6.554, 2.322, 19.327], [-9.698, 2.389, 20.219]]}}, {"contact_face": "(100)", "contact_strains_percent": [4.8, 0.3], "area_angstrom2": 98.6, "formula": "In47P50Sn50", "electron_barrier_eV": 0.27, "hole_barrier_eV": 1.07, "interface_energy_J_per_m2": 0.49, "k_mesh": [4, 2, 1], "largest_force_eV_per_angstrom": 0.085, "relaxation_settled": true, "thickest_mixed_layer_angstrom": 0.1, "contact_atoms": 50, "contact_atoms_over_3.6_angstrom_from_the_semiconductors": 34, "structure_from_the_learned_potential": {"lattice_angstrom": [[0.0, 5.904, 0.0], [-16.698, 0.0, 0.0], [4.382, 2.202, 40.766]], "species": ["Sn", "Sn", "Sn", "Sn", "Sn", "Sn", "Sn", "Sn", "Sn", "Sn", "Sn", "Sn", "Sn", "Sn", "Sn", "Sn", "Sn", "Sn", "Sn", "Sn", "P", "P", "In", "P", "P", "In", "P", "P", "In", "In", "P", "P", "In", "In", "In", "In", "P", "P", "In", "P", "P", "P", "P", "In", "In", "In", "In", "In", "In", "In", "P", "P", "P", "P", "In", "In", "In", "In", "P", "P", "P", "P", "In", "In", "In", "In", "P", "P", "P", "P", "In", "In", "In", "In", "P", "P", "P", "P", "In", "In", "In", "In", "P", "P", "P", "P", "In", "In", "In", "In", "P", "P", "P", "P", "In", "P", "P", "P", "In", "In", "In", "P", "P", "In", "In", "In", "P", "P", "In", "P", "P", "P", "P", "Sn", "In", "In", "P", "In", "Sn", "Sn", "Sn", "Sn", "Sn", "Sn", "Sn", "Sn", "Sn", "Sn", "Sn", "Sn", "Sn", "Sn", "Sn", "Sn", "Sn", "Sn", "Sn", "Sn", "Sn", "Sn", "Sn", "Sn", "Sn", "Sn", "Sn", "Sn", "Sn"], "cartesian_positions_angstrom": [[-3.956, 5.313, -18.4], [-10.15, 5.361, -18.575], [-14.668, 2.322, -18.124], [-10.321, 2.484, -18.138], [-7.092, 5.246, -18.171], [-4.031, 2.41, -17.646], [-1.021, 2.24, -17.858], [-7.273, 2.342, -18.163], [-14.457, 5.272, -17.627], [-0.694, 5.097, -16.915], [-6.112, 0.916, -15.703], [-10.313, 0.849, -15.699], [-3.289, 0.093, -15.316], [-13.052, 0.196, -15.271], [-0.016, 4.222, -14.148], [-8.305, 4.989, -14.13], [-14.447, 2.434, -13.814], [-2.221, 2.421, -13.711], [-6.264, 2.978, -13.683], [-10.363, 2.994, -13.717], [-4.029, 4.249, -13.454], [-12.626, 4.253, -13.486], [0.014, 5.72, -11.655], [-10.476, 1.581, -11.518], [-6.196, 1.566, -11.488], [-8.342, 0.114, -11.53], [-14.63, 1.393, -11.482], [-2.043, 1.367, -11.408], [-4.163, 5.852, -11.396], [-12.514, 5.869, -11.423], [0.016, 4.411, -9.439], [-8.344, 4.488, -9.448], [-14.614, 2.934, -9.41], [-2.062, 2.942, -9.378], [-6.268, 2.992, -9.367], [-10.421, 2.994, -9.383], [-4.161, 4.406, -9.32], [-12.524, 4.417, -9.346], [0.009, 5.88, -7.322], [-10.427, 1.483, -7.322], [-6.27, 1.479, -7.312], [-14.614, 1.471, -7.317], [-2.069, 1.465, -7.302], [-8.35, 5.9, -7.301], [-4.17, 5.928, -7.271], [-12.523, 0.018, -7.278], [-10.436, 2.952, -5.218], [-6.262, 2.952, -5.218], [-2.087, 2.952, -5.218], [-14.611, 2.952, -5.218], [-12.524, 4.428, -5.218], [-8.349, 4.428, -5.218], [-4.174, 4.428, -5.218], [0.0, 4.428, -5.218], [-8.349, 0.0, -3.131], [-4.174, 0.0, -3.131], [0.0, 0.0, -3.131], [-12.524, 0.0, -3.131], [-10.436, 1.476, -3.131], [-6.262, 1.476, -3.131], [-2.087, 1.476, -3.131], [-14.611, 1.476, -3.131], [-6.262, 2.952, -1.044], [-2.087, 2.952, -1.044], [-14.611, 2.952, -1.044], [-10.436, 2.952, -1.044], [-8.349, 4.428, -1.044], [-4.174, 4.428, -1.044], [0.0, 4.428, -1.044], [-12.524, 4.428, -1.044], [-4.174, 0.0, 1.044], [0.0, 0.0, 1.044], [-12.524, 0.0, 1.044], [-8.349, 0.0, 1.044], [-6.262, 1.476, 1.044], [-2.087, 1.476, 1.044], [-14.611, 1.476, 1.044], [-10.436, 1.476, 1.044], [-2.087, 2.952, 3.131], [-14.611, 2.952, 3.131], [-10.436, 2.952, 3.131], [-6.262, 2.952, 3.131], [-4.174, 4.428, 3.131], [0.0, 4.428, 3.131], [-12.524, 4.428, 3.131], [-8.349, 4.428, 3.131], [0.0, 0.0, 5.218], [-12.524, 0.0, 5.218], [-8.349, 0.0, 5.218], [-4.174, 0.0, 5.218], [-2.087, 1.476, 5.218], [-14.611, 1.476, 5.218], [-10.436, 1.476, 5.218], [-6.262, 1.476, 5.218], [-10.421, 3.014, 7.223], [-12.556, 4.395, 7.251], [-8.319, 4.422, 7.301], [-4.18, 4.416, 7.329], [-6.257, 2.911, 7.336], [-2.087, 2.942, 7.326], [-14.659, 2.942, 7.312], [-0.013, 4.458, 7.36], [-10.426, 1.484, 9.24], [-12.532, 0.044, 9.241], [-4.196, 5.896, 9.42], [-8.396, 5.841, 9.415], [-6.313, 1.423, 9.449], [-2.098, 1.48, 9.449], [-16.678, 0.039, 9.47], [-14.591, 1.538, 9.461], [-4.299, 4.332, 11.458], [-12.358, 4.546, 11.348], [-8.544, 4.279, 11.489], [-10.597, 2.707, 11.467], [-6.406, 2.823, 11.612], [-2.116, 2.946, 11.584], [-16.651, 4.41, 11.552], [-14.479, 3.047, 11.597], [-11.545, 0.407, 13.14], [-4.332, 5.551, 13.692], [-8.888, 5.251, 13.92], [-6.621, 1.328, 14.066], [-16.363, 5.614, 13.816], [-2.018, 1.298, 13.881], [-14.082, 1.5, 13.957], [-11.264, 3.547, 15.018], [-4.776, 3.434, 15.607], [-16.29, 4.445, 16.47], [-13.198, 1.552, 16.783], [-7.019, 1.616, 17.051], [-2.607, 1.693, 16.676], [-13.348, 4.529, 17.221], [-16.238, 1.525, 17.35], [-9.658, 4.571, 17.394], [-10.041, 1.557, 16.871], [-6.656, 4.625, 17.58], [-2.457, 4.667, 17.448], [-0.961, 4.521, 20.223], [-4.574, 4.511, 19.753], [-8.021, 4.53, 20.399], [-11.375, 4.61, 19.88], [-14.542, 4.544, 20.124], [-14.46, 1.597, 19.881], [-1.348, 1.587, 19.809], [-4.383, 1.567, 19.449], [-8.41, 1.593, 20.68], [-11.277, 1.665, 19.575]]}, "structure_relaxed_in_r2scan": {"lattice_angstrom": [[0.0, 5.904, 0.0], [-16.698, 0.0, 0.0], [4.378, 1.807, 40.828]], "species": ["Sn", "Sn", "Sn", "Sn", "Sn", "Sn", "Sn", "Sn", "Sn", "Sn", "Sn", "Sn", "Sn", "Sn", "Sn", "Sn", "Sn", "Sn", "Sn", "Sn", "P", "P", "In", "P", "P", "In", "P", "P", "In", "In", "P", "P", "In", "In", "In", "In", "P", "P", "In", "P", "P", "P", "P", "In", "In", "In", "In", "In", "In", "In", "P", "P", "P", "P", "In", "In", "In", "In", "P", "P", "P", "P", "In", "In", "In", "In", "P", "P", "P", "P", "In", "In", "In", "In", "P", "P", "P", "P", "In", "In", "In", "In", "P", "P", "P", "P", "In", "In", "In", "In", "P", "P", "P", "P", "In", "P", "P", "P", "In", "In", "In", "P", "P", "In", "In", "In", "P", "P", "In", "P", "P", "P", "P", "Sn", "In", "In", "P", "In", "Sn", "Sn", "Sn", "Sn", "Sn", "Sn", "Sn", "Sn", "Sn", "Sn", "Sn", "Sn", "Sn", "Sn", "Sn", "Sn", "Sn", "Sn", "Sn", "Sn", "Sn", "Sn", "Sn", "Sn", "Sn", "Sn", "Sn", "Sn", "Sn"], "cartesian_positions_angstrom": [[-4.074, 5.582, -18.778], [-10.032, 5.666, -19.009], [-14.842, 2.471, -18.26], [-10.285, 2.778, -18.217], [-7.124, 5.596, -18.26], [-4.091, 2.691, -17.403], [-1.173, 2.402, -18.007], [-7.272, 2.655, -18.126], [-14.652, 5.372, -17.335], [-0.836, 5.166, -16.803], [-6.268, 0.879, -15.644], [-10.141, 0.849, -15.886], [-3.42, 0.076, -15.33], [-12.895, 0.244, -15.249], [-0.024, 4.129, -14.145], [-8.3, 4.889, -14.112], [-14.386, 2.423, -13.823], [-2.241, 2.342, -13.728], [-6.273, 2.93, -13.6], [-10.348, 2.889, -13.752], [-4.031, 4.2, -13.467], [-12.565, 4.251, -13.516], [0.032, 5.682, -11.679], [-10.453, 1.529, -11.511], [-6.189, 1.487, -11.45], [-8.336, 0.033, -11.529], [-14.601, 1.355, -11.496], [-2.046, 1.309, -11.412], [-4.155, 5.783, -11.405], [-12.48, 5.824, -11.431], [0.025, 4.386, -9.447], [-8.335, 4.451, -9.424], [-14.605, 2.902, -9.432], [-2.051, 2.906, -9.398], [-6.26, 2.954, -9.367], [-10.414, 2.96, -9.398], [-4.15, 4.368, -9.309], [-12.519, 4.389, -9.342], [0.017, 5.867, -7.339], [-10.424, 1.474, -7.312], [-6.264, 1.463, -7.295], [-14.61, 1.465, -7.313], [-2.06, 1.456, -7.296], [-8.348, 5.89, -7.311], [-4.16, 5.916, -7.286], [-12.518, 0.008, -7.294], [-10.436, 2.952, -5.218], [-6.262, 2.952, -5.218], [-2.087, 2.952, -5.218], [-14.611, 2.952, -5.218], [-12.524, 4.428, -5.218], [-8.349, 4.428, -5.218], [-4.174, 4.428, -5.218], [0.0, 4.428, -5.218], [-8.349, 0.0, -3.131], [-4.174, 0.0, -3.131], [0.0, 0.0, -3.131], [-12.524, 0.0, -3.131], [-10.436, 1.476, -3.131], [-6.262, 1.476, -3.131], [-2.087, 1.476, -3.131], [-14.611, 1.476, -3.131], [-6.262, 2.952, -1.044], [-2.087, 2.952, -1.044], [-14.611, 2.952, -1.044], [-10.436, 2.952, -1.044], [-8.349, 4.428, -1.044], [-4.174, 4.428, -1.044], [0.0, 4.428, -1.044], [-12.524, 4.428, -1.044], [-4.174, 0.0, 1.044], [0.0, 0.0, 1.044], [-12.524, 0.0, 1.044], [-8.349, 0.0, 1.044], [-6.262, 1.476, 1.044], [-2.087, 1.476, 1.044], [-14.611, 1.476, 1.044], [-10.436, 1.476, 1.044], [-2.087, 2.952, 3.131], [-14.611, 2.952, 3.131], [-10.436, 2.952, 3.131], [-6.262, 2.952, 3.131], [-4.174, 4.428, 3.131], [0.0, 4.428, 3.131], [-12.524, 4.428, 3.131], [-8.349, 4.428, 3.131], [0.0, 0.0, 5.218], [-12.524, 0.0, 5.218], [-8.349, 0.0, 5.218], [-4.174, 0.0, 5.218], [-2.087, 1.476, 5.218], [-14.611, 1.476, 5.218], [-10.436, 1.476, 5.218], [-6.262, 1.476, 5.218], [-10.42, 3.014, 7.229], [-12.552, 4.402, 7.253], [-8.322, 4.427, 7.297], [-4.179, 4.418, 7.32], [-6.257, 2.914, 7.34], [-2.079, 2.95, 7.325], [-14.653, 2.94, 7.321], [-0.005, 4.465, 7.357], [-10.433, 1.487, 9.242], [-12.52, 0.025, 9.265], [-4.183, 5.899, 9.415], [-8.399, 5.841, 9.42], [-6.308, 1.417, 9.436], [-2.085, 1.482, 9.43], [-16.657, 0.047, 9.479], [-14.568, 1.539, 9.462], [-4.278, 4.338, 11.448], [-12.358, 4.567, 11.402], [-8.527, 4.281, 11.491], [-10.58, 2.722, 11.46], [-6.385, 2.841, 11.572], [-2.095, 2.953, 11.545], [-16.636, 4.42, 11.562], [-14.476, 3.044, 11.597], [-11.49, 0.417, 13.16], [-4.316, 5.574, 13.676], [-8.852, 5.193, 13.948], [-6.587, 1.378, 14.04], [-16.331, 5.632, 13.828], [-1.995, 1.295, 13.798], [-14.041, 1.523, 13.968], [-11.246, 3.613, 15.196], [-4.861, 3.413, 15.469], [-16.236, 4.407, 16.483], [-13.362, 1.537, 16.841], [-7.227, 1.524, 16.952], [-2.481, 2.062, 16.49], [-13.335, 4.522, 17.195], [-16.355, 1.514, 17.511], [-9.477, 4.381, 17.546], [-10.232, 1.346, 16.856], [-6.53, 4.565, 17.632], [-2.237, 4.953, 17.705], [-0.759, 4.589, 20.515], [-4.519, 4.562, 19.803], [-8.087, 4.393, 20.636], [-11.416, 4.618, 19.762], [-14.51, 4.575, 20.045], [-14.156, 1.643, 19.928], [-1.656, 1.636, 19.717], [-4.644, 1.619, 18.913], [-8.592, 1.441, 21.145], [-11.142, 1.68, 19.62]]}}, {"contact_face": "(101)", "contact_strains_percent": [0.3, -6.4], "area_angstrom2": 73.9, "formula": "In38P40Sn37", "electron_barrier_eV": 0.32, "hole_barrier_eV": 1.02, "interface_energy_J_per_m2": 0.42, "k_mesh": [4, 2, 1], "largest_force_eV_per_angstrom": 0.078, "relaxation_settled": true, "thickest_mixed_layer_angstrom": 0.0, "contact_atoms": 37, "contact_atoms_over_3.6_angstrom_from_the_semiconductors": 25, "structure_from_the_learned_potential": {"lattice_angstrom": [[0.0, 5.904, 0.0], [-12.523, 0.0, 0.0], [2.912, -2.833, 42.232]], "species": ["Sn", "Sn", "Sn", "Sn", "Sn", "Sn", "Sn", "Sn", "Sn", "In", "In", "P", "Sn", "P", "P", "P", "P", "In", "In", "In", "P", "P", "In", "In", "P", "P", "In", "P", "In", "P", "In", "P", "In", "In", "In", "In", "P", "P", "P", "In", "In", "In", "P", "P", "P", "In", "In", "In", "P", "P", "P", "In", "In", "In", "P", "P", "P", "In", "In", "In", "P", "P", "P", "In", "In", "In", "P", "P", "P", "In", "P", "In", "P", "In", "P", "P", "In", "In", "P", "In", "P", "In", "P", "P", "In", "P", "In", "P", "Sn", "Sn", "Sn", "Sn", "Sn", "Sn", "Sn", "Sn", "Sn", "Sn", "Sn", "Sn", "Sn", "Sn", "Sn", "Sn", "Sn", "Sn", "Sn", "Sn", "Sn", "Sn", "Sn", "Sn", "Sn", "Sn", "Sn"], "cartesian_positions_angstrom": [[-9.421, 4.598, -18.35], [-6.468, 1.821, -18.718], [-0.152, 1.699, -18.668], [-3.389, 4.65, -18.546], [-1.864, 1.527, -15.986], [-12.038, 5.714, -15.634], [-6.434, 1.322, -15.914], [-4.089, 5.559, -15.816], [-9.016, -0.049, -15.627], [-6.31, 2.996, -13.643], [-2.011, 2.982, -13.588], [-4.149, 4.4, -13.539], [-10.384, 2.592, -13.789], [-12.333, 4.331, -13.474], [-8.506, 4.39, -13.534], [-6.283, 1.5, -11.526], [-2.045, 1.468, -11.506], [-4.175, 0.049, -11.499], [-12.465, 5.903, -11.44], [-8.365, -0.0, -11.45], [-10.415, 1.518, -11.436], [-4.169, 4.434, -9.428], [-2.086, 2.945, -9.407], [-6.249, 2.943, -9.406], [-0.003, 4.427, -9.366], [-8.325, 4.429, -9.373], [-10.427, 2.991, -9.346], [-2.094, 1.48, -7.315], [-4.17, 5.891, -7.31], [-6.247, 1.478, -7.316], [-0.008, 5.916, -7.285], [-10.43, 1.467, -7.301], [-8.334, 5.914, -7.288], [-10.436, 2.952, -5.218], [-6.262, 2.952, -5.218], [-2.087, 2.952, -5.218], [0.0, 4.428, -5.218], [-8.349, 4.428, -5.218], [-4.174, 4.428, -5.218], [-8.349, 0.0, -3.131], [-4.174, 0.0, -3.131], [0.0, 0.0, -3.131], [-10.436, 1.476, -3.131], [-6.262, 1.476, -3.131], [-2.087, 1.476, -3.131], [-6.262, 2.952, -1.044], [-2.087, 2.952, -1.044], [-10.436, 2.952, -1.044], [-8.349, 4.428, -1.044], [-4.174, 4.428, -1.044], [0.0, 4.428, -1.044], [-4.174, 0.0, 1.044], [0.0, 0.0, 1.044], [-8.349, 0.0, 1.044], [-6.262, 1.476, 1.044], [-2.087, 1.476, 1.044], [-10.436, 1.476, 1.044], [-2.087, 2.952, 3.131], [-10.436, 2.952, 3.131], [-6.262, 2.952, 3.131], [-4.174, 4.428, 3.131], [0.0, 4.428, 3.131], [-8.349, 4.428, 3.131], [0.0, 0.0, 5.218], [-8.349, 0.0, 5.218], [-4.174, 0.0, 5.218], [-2.087, 1.476, 5.218], [-10.436, 1.476, 5.218], [-6.262, 1.476, 5.218], [-10.43, 2.983, 7.26], [-0.024, 4.401, 7.276], [-2.129, 2.95, 7.292], [-8.328, 4.425, 7.308], [-6.251, 2.938, 7.323], [-4.191, 4.452, 7.361], [-10.442, 1.43, 9.28], [-0.031, 0.02, 9.307], [-8.325, 5.914, 9.383], [-2.117, 1.488, 9.392], [-4.208, 5.918, 9.482], [-6.262, 1.513, 9.469], [-10.437, 2.844, 11.363], [-12.496, 4.409, 11.357], [-8.361, 4.334, 11.404], [-2.132, 2.993, 11.459], [-4.195, 4.518, 11.654], [-6.241, 2.903, 11.656], [-10.37, 1.189, 13.39], [-0.07, 5.82, 13.486], [-8.555, 5.314, 13.742], [-2.11, 1.784, 13.961], [-6.465, 1.355, 14.095], [-4.142, 5.636, 14.077], [-9.901, 2.996, 15.254], [-0.221, 3.582, 15.31], [-6.586, 1.879, 16.973], [-3.825, 4.673, 16.868], [-0.924, 4.908, 17.753], [-3.619, 1.753, 17.711], [-6.804, 4.821, 17.688], [-9.479, 1.902, 18.036], [-0.119, 1.838, 17.919], [-10.223, 4.89, 18.083], [-2.011, 4.771, 20.549], [-5.235, 1.844, 20.456], [-8.245, 4.84, 20.507], [-11.462, 1.871, 20.788], [-11.404, 4.816, 20.96], [-2.044, 1.832, 20.418], [-5.101, 4.795, 20.211], [-8.299, 1.891, 21.06], [-0.504, 4.81, 23.553], [-3.593, 1.914, 23.037], [-6.577, 4.729, 23.079], [-9.769, 1.782, 23.877]]}, "structure_relaxed_in_r2scan": {"lattice_angstrom": [[0.0, 5.904, 0.0], [-12.523, 0.0, 0.0], [2.951, -2.893, 42.103]], "species": ["Sn", "Sn", "Sn", "Sn", "Sn", "Sn", "Sn", "Sn", "Sn", "In", "In", "P", "Sn", "P", "P", "P", "P", "In", "In", "In", "P", "P", "In", "In", "P", "P", "In", "P", "In", "P", "In", "P", "In", "In", "In", "In", "P", "P", "P", "In", "In", "In", "P", "P", "P", "In", "In", "In", "P", "P", "P", "In", "In", "In", "P", "P", "P", "In", "In", "In", "P", "P", "P", "In", "In", "In", "P", "P", "P", "In", "P", "In", "P", "In", "P", "P", "In", "In", "P", "In", "P", "In", "P", "P", "In", "P", "In", "P", "Sn", "Sn", "Sn", "Sn", "Sn", "Sn", "Sn", "Sn", "Sn", "Sn", "Sn", "Sn", "Sn", "Sn", "Sn", "Sn", "Sn", "Sn", "Sn", "Sn", "Sn", "Sn", "Sn", "Sn", "Sn", "Sn", "Sn"], "cartesian_positions_angstrom": [[-9.349, 4.632, -18.486], [-6.516, 1.87, -18.652], [0.002, 1.652, -18.637], [-3.36, 4.668, -18.578], [-1.879, 1.589, -16.058], [-12.129, 5.647, -15.688], [-6.449, 1.244, -15.899], [-4.052, 5.526, -15.833], [-9.116, 0.033, -15.612], [-6.317, 2.997, -13.677], [-2.026, 2.95, -13.595], [-4.152, 4.38, -13.543], [-10.355, 2.622, -13.748], [-12.362, 4.307, -13.493], [-8.49, 4.422, -13.565], [-6.29, 1.506, -11.546], [-2.048, 1.445, -11.516], [-4.188, 0.045, -11.511], [-12.464, 5.881, -11.456], [-8.362, -0.007, -11.459], [-10.42, 1.501, -11.427], [-4.171, 4.433, -9.432], [-2.087, 2.938, -9.427], [-6.249, 2.938, -9.423], [-0.004, 4.422, -9.368], [-8.327, 4.428, -9.376], [-10.426, 2.983, -9.354], [-2.096, 1.483, -7.316], [-4.171, 5.889, -7.32], [-6.247, 1.481, -7.315], [-0.008, 5.915, -7.296], [-10.431, 1.47, -7.296], [-8.333, 5.913, -7.297], [-10.436, 2.952, -5.218], [-6.262, 2.952, -5.218], [-2.087, 2.952, -5.218], [0.0, 4.428, -5.218], [-8.349, 4.428, -5.218], [-4.174, 4.428, -5.218], [-8.349, 0.0, -3.131], [-4.174, 0.0, -3.131], [0.0, 0.0, -3.131], [-10.436, 1.476, -3.131], [-6.262, 1.476, -3.131], [-2.087, 1.476, -3.131], [-6.262, 2.952, -1.044], [-2.087, 2.952, -1.044], [-10.436, 2.952, -1.044], [-8.349, 4.428, -1.044], [-4.174, 4.428, -1.044], [0.0, 4.428, -1.044], [-4.174, 0.0, 1.044], [0.0, 0.0, 1.044], [-8.349, 0.0, 1.044], [-6.262, 1.476, 1.044], [-2.087, 1.476, 1.044], [-10.436, 1.476, 1.044], [-2.087, 2.952, 3.131], [-10.436, 2.952, 3.131], [-6.262, 2.952, 3.131], [-4.174, 4.428, 3.131], [0.0, 4.428, 3.131], [-8.349, 4.428, 3.131], [0.0, 0.0, 5.218], [-8.349, 0.0, 5.218], [-4.174, 0.0, 5.218], [-2.087, 1.476, 5.218], [-10.436, 1.476, 5.218], [-6.262, 1.476, 5.218], [-10.438, 2.98, 7.279], [-0.028, 4.416, 7.294], [-2.118, 2.939, 7.325], [-8.34, 4.435, 7.308], [-6.256, 2.949, 7.329], [-4.183, 4.451, 7.35], [-10.462, 1.45, 9.316], [-0.038, 0.008, 9.359], [-8.341, 5.929, 9.391], [-2.114, 1.496, 9.452], [-4.21, 5.916, 9.472], [-6.268, 1.513, 9.462], [-10.444, 2.883, 11.403], [-12.516, 4.453, 11.459], [-8.361, 4.356, 11.408], [-2.126, 2.991, 11.552], [-4.218, 4.477, 11.609], [-6.273, 2.881, 11.66], [-10.352, 1.29, 13.448], [-0.094, 5.984, 13.54], [-8.534, 5.382, 13.738], [-2.212, 1.912, 14.193], [-6.398, 1.363, 14.107], [-4.118, 5.566, 13.995], [-9.787, 3.09, 15.287], [-0.106, 3.709, 15.285], [-6.219, 1.906, 16.985], [-4.083, 4.561, 16.827], [-0.993, 4.856, 17.738], [-3.206, 1.66, 17.261], [-7.037, 4.826, 17.523], [-9.31, 1.889, 18.02], [0.154, 1.717, 17.681], [-10.3, 4.857, 18.064], [-2.017, 4.766, 20.514], [-5.429, 1.778, 20.49], [-8.204, 4.784, 20.391], [-11.65, 1.827, 20.621], [-11.366, 4.761, 21.033], [-2.17, 1.836, 20.134], [-5.014, 4.708, 19.931], [-8.408, 1.824, 21.092], [-0.552, 4.773, 23.522], [-3.52, 1.904, 22.892], [-6.464, 4.714, 22.844], [-9.89, 1.658, 23.818]]}}, {"contact_face": "(110)", "contact_strains_percent": [-0.8, -6.3], "area_angstrom2": 98.6, "formula": "In51P53Sn64", "electron_barrier_eV": 0.31, "hole_barrier_eV": 1.03, "interface_energy_J_per_m2": 0.41, "rough_electron_barriers_at_the_semiconductors_upper_and_lower_faces_from_the_field_in_its_middle_eV": [0.38, 0.23], "k_mesh": [4, 2, 1], "largest_force_eV_per_angstrom": 0.052, "relaxation_settled": true, "thickest_mixed_layer_angstrom": 1.8, "contact_atoms": 64, "contact_atoms_over_3.6_angstrom_from_the_semiconductors": 48, "structure_from_the_learned_potential": {"lattice_angstrom": [[8.349, 0.0, 0.0], [0.0, 11.807, 0.0], [-4.565, 6.299, 46.668]], "species": ["Sn", "Sn", "Sn", "Sn", "Sn", "Sn", "Sn", "Sn", "Sn", "Sn", "Sn", "Sn", "Sn", "Sn", "Sn", "P", "In", "P", "Sn", "In", "P", "P", "P", "In", "P", "P", "In", "In", "In", "In", "P", "P", "P", "P", "P", "P", "In", "In", "In", "In", "P", "P", "P", "In", "In", "In", "In", "P", "In", "In", "In", "In", "P", "P", "P", "P", "In", "In", "In", "In", "P", "P", "P", "P", "In", "In", "In", "In", "P", "P", "P", "P", "In", "In", "In", "In", "P", "P", "P", "P", "In", "In", "In", "In", "P", "P", "P", "P", "In", "In", "In", "In", "P", "P", "P", "P", "In", "In", "In", "In", "P", "P", "P", "P", "In", "In", "P", "P", "P", "P", "In", "In", "In", "In", "P", "P", "P", "P", "In", "In", "Sn", "Sn", "Sn", "Sn", "Sn", "Sn", "Sn", "Sn", "Sn", "Sn", "Sn", "Sn", "Sn", "Sn", "Sn", "Sn", "Sn", "Sn", "Sn", "Sn", "Sn", "Sn", "Sn", "Sn", "Sn", "Sn", "Sn", "Sn", "Sn", "Sn", "Sn", "Sn", "Sn", "Sn", "Sn", "Sn", "Sn", "Sn", "Sn", "Sn", "Sn", "Sn", "Sn", "Sn", "Sn", "Sn", "Sn", "Sn"], "cartesian_positions_angstrom": [[4.393, 1.79, -19.184], [1.28, 6.107, -20.008], [8.594, 2.001, -19.259], [7.316, 4.694, -18.826], [5.537, 8.005, -18.545], [0.966, 10.846, -18.557], [3.266, 9.448, -17.555], [2.412, 3.223, -17.395], [6.191, 1.714, -16.392], [0.262, 5.294, -16.163], [6.344, 7.033, -15.983], [2.231, 7.352, -15.882], [4.144, 5.236, -15.921], [8.42, 11.773, -15.907], [4.159, 11.552, -15.744], [2.176, 1.397, -15.52], [6.28, 8.826, -13.727], [8.361, 10.39, -13.685], [6.266, 2.818, -13.703], [2.082, 8.848, -13.548], [8.352, 4.373, -13.638], [4.196, 10.332, -13.501], [4.204, 4.354, -13.495], [2.096, 2.87, -13.416], [6.298, 7.414, -11.548], [2.085, 7.383, -11.46], [8.349, 5.901, -11.528], [8.347, 11.78, -11.52], [4.203, 5.958, -11.47], [4.213, 11.814, -11.436], [6.292, 1.517, -11.484], [2.093, 1.42, -11.363], [8.362, 4.448, -9.419], [8.346, 10.32, -9.418], [4.179, 4.447, -9.402], [4.198, 10.31, -9.378], [2.089, 8.856, -9.369], [6.276, 8.831, -9.403], [6.273, 2.992, -9.369], [2.092, 2.971, -9.336], [2.092, 7.372, -7.301], [6.268, 1.475, -7.321], [6.269, 7.374, -7.314], [8.349, 11.799, -7.308], [4.182, 11.803, -7.294], [8.351, 5.906, -7.298], [4.181, 5.909, -7.292], [2.091, 1.465, -7.294], [2.087, 2.952, -5.218], [2.087, 8.855, -5.218], [6.262, 2.952, -5.218], [6.262, 8.855, -5.218], [0.0, 10.331, -5.218], [0.0, 4.428, -5.218], [4.174, 10.331, -5.218], [4.174, 4.428, -5.218], [4.174, 5.904, -3.131], [4.174, 0.0, -3.131], [0.0, 5.904, -3.131], [0.0, 0.0, -3.131], [2.087, 1.476, -3.131], [2.087, 7.38, -3.131], [6.262, 1.476, -3.131], [6.262, 7.38, -3.131], [6.262, 8.855, -1.044], [6.262, 2.952, -1.044], [2.087, 8.855, -1.044], [2.087, 2.952, -1.044], [4.174, 4.428, -1.044], [4.174, 10.331, -1.044], [0.0, 4.428, -1.044], [0.0, 10.331, -1.044], [0.0, 0.0, 1.044], [0.0, 5.904, 1.044], [4.174, 0.0, 1.044], [4.174, 5.904, 1.044], [6.262, 7.38, 1.044], [6.262, 1.476, 1.044], [2.087, 7.38, 1.044], [2.087, 1.476, 1.044], [2.087, 2.952, 3.131], [2.087, 8.855, 3.131], [6.262, 2.952, 3.131], [6.262, 8.855, 3.131], [0.0, 10.331, 3.131], [0.0, 4.428, 3.131], [4.174, 10.331, 3.131], [4.174, 4.428, 3.131], [4.174, 5.904, 5.218], [4.174, 0.0, 5.218], [0.0, 5.904, 5.218], [0.0, 0.0, 5.218], [2.087, 1.476, 5.218], [2.087, 7.38, 5.218], [6.262, 1.476, 5.218], [6.262, 7.38, 5.218], [2.08, 8.865, 7.287], [6.256, 8.864, 7.287], [2.076, 2.951, 7.303], [6.253, 2.955, 7.3], [8.342, 10.349, 7.323], [4.171, 10.35, 7.322], [4.164, 4.412, 7.306], [8.342, 4.414, 7.303], [4.158, 0.093, 9.362], [8.332, 0.09, 9.368], [2.086, 7.328, 9.334], [6.256, 7.318, 9.33], [2.073, 1.548, 9.445], [6.249, 1.556, 9.446], [4.165, 5.864, 9.406], [8.348, 5.867, 9.397], [2.059, 8.838, 11.37], [6.237, 8.823, 11.367], [4.149, 10.299, 11.322], [8.317, 10.303, 11.339], [4.173, 4.4, 11.54], [8.366, 4.398, 11.523], [2.093, 2.87, 11.679], [6.262, 2.89, 11.671], [1.992, 7.628, 13.88], [6.152, 7.59, 13.861], [4.043, 5.737, 13.707], [-0.096, 5.767, 13.663], [8.478, 11.176, 13.734], [4.369, 11.217, 13.696], [6.442, 1.368, 14.1], [2.229, 1.307, 14.086], [0.299, 1.638, 16.344], [4.429, 1.632, 16.293], [8.1, 4.522, 16.202], [3.907, 4.478, 16.246], [1.654, 10.34, 17.751], [5.901, 10.301, 17.739], [3.518, 9.278, 15.742], [7.716, 9.186, 15.711], [4.817, 7.141, 17.39], [6.068, 4.221, 18.261], [0.818, 7.172, 17.403], [3.863, 9.982, 19.85], [6.565, 1.272, 18.568], [1.811, 4.1, 18.245], [7.986, 10.184, 19.957], [2.513, 1.243, 18.655], [1.577, 8.552, 21.471], [2.947, 6.706, 19.605], [5.299, 8.022, 21.574], [0.361, 13.094, 20.744], [4.05, 3.909, 20.54], [7.052, 7.045, 19.431], [4.615, 12.651, 20.89], [8.163, 4.325, 20.567], [4.167, 6.184, 23.626], [5.938, 3.863, 22.867], [0.037, 6.889, 23.401], [2.526, 10.15, 23.761], [6.821, 12.686, 22.948], [1.862, 4.24, 22.734], [7.133, 9.709, 23.21], [2.46, 12.905, 22.841], [1.995, 6.969, 25.685], [2.57, 4.254, 26.582], [6.31, 6.544, 25.77], [0.536, 10.354, 25.831], [4.054, 2.561, 24.787], [8.076, 4.069, 24.864], [5.021, 9.891, 25.182], [-0.55, 1.213, 25.983]]}, "structure_relaxed_in_r2scan": {"lattice_angstrom": [[8.349, 0.0, 0.0], [0.0, 11.807, 0.0], [-4.362, 6.185, 46.692]], "species": ["Sn", "Sn", "Sn", "Sn", "Sn", "Sn", "Sn", "Sn", "Sn", "Sn", "Sn", "Sn", "Sn", "Sn", "Sn", "P", "In", "P", "Sn", "In", "P", "P", "P", "In", "P", "P", "In", "In", "In", "In", "P", "P", "P", "P", "P", "P", "In", "In", "In", "In", "P", "P", "P", "In", "In", "In", "In", "P", "In", "In", "In", "In", "P", "P", "P", "P", "In", "In", "In", "In", "P", "P", "P", "P", "In", "In", "In", "In", "P", "P", "P", "P", "In", "In", "In", "In", "P", "P", "P", "P", "In", "In", "In", "In", "P", "P", "P", "P", "In", "In", "In", "In", "P", "P", "P", "P", "In", "In", "In", "In", "P", "P", "P", "P", "In", "In", "P", "P", "P", "P", "In", "In", "In", "In", "P", "P", "P", "P", "In", "In", "Sn", "Sn", "Sn", "Sn", "Sn", "Sn", "Sn", "Sn", "Sn", "Sn", "Sn", "Sn", "Sn", "Sn", "Sn", "Sn", "Sn", "Sn", "Sn", "Sn", "Sn", "Sn", "Sn", "Sn", "Sn", "Sn", "Sn", "Sn", "Sn", "Sn", "Sn", "Sn", "Sn", "Sn", "Sn", "Sn", "Sn", "Sn", "Sn", "Sn", "Sn", "Sn", "Sn", "Sn", "Sn", "Sn", "Sn", "Sn"], "cartesian_positions_angstrom": [[4.319, 1.841, -19.176], [1.222, 6.262, -20.049], [8.518, 2.088, -19.097], [7.285, 4.82, -18.888], [5.485, 8.036, -18.583], [0.936, 10.792, -18.568], [3.211, 9.411, -17.555], [2.384, 3.198, -17.322], [6.172, 1.729, -16.432], [0.256, 5.331, -16.174], [6.336, 7.048, -16.017], [2.276, 7.294, -15.888], [4.181, 5.204, -15.934], [8.424, 11.779, -15.91], [4.168, 11.518, -15.764], [2.196, 1.368, -15.494], [6.286, 8.808, -13.738], [8.378, 10.351, -13.701], [6.281, 2.828, -13.705], [2.096, 8.802, -13.571], [8.369, 4.376, -13.66], [4.199, 10.305, -13.514], [4.203, 4.337, -13.5], [2.098, 2.855, -13.414], [6.298, 7.402, -11.558], [2.088, 7.369, -11.458], [8.354, 5.888, -11.547], [8.353, 11.757, -11.548], [4.206, 5.944, -11.491], [4.22, 11.804, -11.465], [6.304, 1.498, -11.498], [2.095, 1.404, -11.365], [8.365, 4.442, -9.42], [8.35, 10.319, -9.424], [4.186, 4.439, -9.408], [4.202, 10.312, -9.39], [2.096, 8.851, -9.384], [6.281, 8.825, -9.421], [6.28, 2.978, -9.392], [2.096, 2.961, -9.35], [2.095, 7.377, -7.298], [6.27, 1.478, -7.319], [6.27, 7.376, -7.312], [8.35, 11.797, -7.323], [4.188, 11.8, -7.309], [8.356, 5.904, -7.312], [4.184, 5.903, -7.306], [2.094, 1.463, -7.29], [2.087, 2.952, -5.218], [2.087, 8.855, -5.218], [6.262, 2.952, -5.218], [6.262, 8.855, -5.218], [0.0, 10.331, -5.218], [0.0, 4.428, -5.218], [4.174, 10.331, -5.218], [4.174, 4.428, -5.218], [4.174, 5.904, -3.131], [4.174, 0.0, -3.131], [0.0, 5.904, -3.131], [0.0, 0.0, -3.131], [2.087, 1.476, -3.131], [2.087, 7.38, -3.131], [6.262, 1.476, -3.131], [6.262, 7.38, -3.131], [6.262, 8.855, -1.044], [6.262, 2.952, -1.044], [2.087, 8.855, -1.044], [2.087, 2.952, -1.044], [4.174, 4.428, -1.044], [4.174, 10.331, -1.044], [0.0, 4.428, -1.044], [0.0, 10.331, -1.044], [0.0, 0.0, 1.044], [0.0, 5.904, 1.044], [4.174, 0.0, 1.044], [4.174, 5.904, 1.044], [6.262, 7.38, 1.044], [6.262, 1.476, 1.044], [2.087, 7.38, 1.044], [2.087, 1.476, 1.044], [2.087, 2.952, 3.131], [2.087, 8.855, 3.131], [6.262, 2.952, 3.131], [6.262, 8.855, 3.131], [0.0, 10.331, 3.131], [0.0, 4.428, 3.131], [4.174, 10.331, 3.131], [4.174, 4.428, 3.131], [4.174, 5.904, 5.218], [4.174, 0.0, 5.218], [0.0, 5.904, 5.218], [0.0, 0.0, 5.218], [2.087, 1.476, 5.218], [2.087, 7.38, 5.218], [6.262, 1.476, 5.218], [6.262, 7.38, 5.218], [2.067, 8.869, 7.296], [6.24, 8.868, 7.3], [2.063, 2.966, 7.307], [6.238, 2.97, 7.302], [8.328, 10.35, 7.313], [4.154, 10.351, 7.31], [4.15, 4.43, 7.305], [8.326, 4.429, 7.302], [4.136, 0.104, 9.345], [8.308, 0.099, 9.352], [2.045, 7.347, 9.348], [6.219, 7.346, 9.355], [2.044, 1.558, 9.436], [6.223, 1.56, 9.427], [4.131, 5.887, 9.407], [8.307, 5.889, 9.398], [2.021, 8.856, 11.389], [6.196, 8.848, 11.404], [4.108, 10.326, 11.311], [8.276, 10.329, 11.33], [4.102, 4.404, 11.522], [8.277, 4.416, 11.518], [2.009, 2.9, 11.651], [6.189, 2.902, 11.635], [1.958, 7.698, 13.929], [6.083, 7.702, 13.961], [4.021, 5.797, 13.667], [-0.151, 5.848, 13.63], [8.384, 11.297, 13.69], [4.224, 11.301, 13.663], [6.308, 1.409, 14.064], [2.13, 1.397, 14.082], [0.235, 1.768, 16.339], [4.405, 1.79, 16.271], [8.05, 4.669, 16.232], [3.774, 4.665, 16.274], [1.815, 10.074, 17.718], [6.13, 10.088, 17.689], [3.868, 9.195, 15.651], [8.068, 9.155, 15.616], [4.799, 7.081, 17.805], [5.986, 4.061, 18.174], [0.932, 7.073, 17.652], [3.989, 9.802, 19.808], [6.456, 1.085, 18.486], [1.76, 3.961, 18.256], [8.066, 10.024, 20.071], [2.428, 1.051, 18.583], [1.777, 8.606, 21.546], [2.914, 6.407, 19.965], [5.392, 7.999, 21.679], [0.245, 12.996, 20.677], [4.07, 3.604, 20.527], [7.17, 6.916, 19.656], [4.558, 12.418, 20.96], [8.058, 4.24, 20.581], [4.286, 6.072, 23.656], [6.011, 3.786, 22.85], [0.296, 7.027, 23.59], [2.583, 10.242, 23.811], [6.794, 12.582, 22.936], [1.875, 4.446, 22.548], [7.176, 9.658, 23.35], [2.326, 12.979, 22.822], [2.198, 6.962, 25.866], [2.702, 4.195, 26.56], [6.403, 6.507, 25.849], [0.65, 10.363, 25.93], [4.069, 2.456, 24.725], [8.188, 4.125, 24.814], [5.016, 9.85, 25.275], [-0.406, 1.228, 25.895]]}}], "notes_on_the_results": {"notes": ["in 1 of its 4 cells the two crystals have mixed, so the interface isn't abrupt: the barrier there is that of the mixed layer found, and not of the contact's own crystal and face, and the interface energy includes the heat of that reaction, as far as this thin cell and short search let it go", "the search could add or remove atoms at the chemical potentials given, as if from a reservoir, and the interface energy includes what that gained; had the two crystals been their only source, with pure elements left over, the same cells would give 0.51 J/m², or less if those elements reacted in turn", "in cells 2 and 4 the thin contact has sheared, changed its structure or lost its order, as most atoms in its middle have left its crystal's sites, and the interface energy includes what that gained"]}, "run_times": ["structure search with the learned potential PET-MAD, 5 runs (111 to 168 atoms): 641 to 1,080 s each on 16 vCPUs (AMD EPYC).", "r²SCAN relaxation in our DFT code, 4 runs (111 to 168 atoms): 143 to 1,042 s each on 16 vCPUs (AMD EPYC).", "r²SCAN single point in our DFT code (111 atoms): 326 s on 16 vCPUs (AMD EPYC).", "r²SCAN single point in our DFT code, 2 runs (115 to 147 atoms): 93 to 118 s each on 16 vCPUs (AMD EPYC).", "r²SCAN single point in our DFT code (168 atoms): 137 s on 60 vCPUs (Intel Xeon)."]}